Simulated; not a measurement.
{"formula": "BaZr2F10", "space_group": "C2/c", "property": "surface energy and band edges", "of": {"face": "(1 1 -2)", "termination": "2 F, with 3 F at 0.25 Å beneath it as cut"}, "method": {"name": "r²SCAN on a slab", "program": "dft"}, "notes": ["The cut breaks 5.8 Ba–F (2.78 to 2.95 Å) and 3.9 Zr–F (2.12 to 2.15 Å) bonds per nm², for the two new faces together.", "The slab is bare and stoichiometric. A learned potential (PET-OMat) chose its cut and starting positions, from which r²SCAN relaxed it.", "The remaining notes are on the crystal's structure and ground state.", "The gap of a halide in r²SCAN is typically 25 to 35% too narrow, by our tests."], "caution": "Some of these results are doubtful; see the notes after them.", "structure": {"cell": {"a": 6.074, "b": 15.644, "c": 8.779, "beta": 106.65}, "sites": [["Ba", "4e", 0, 0.0699, 0.25], ["Zr", "8f", 0.1874, 0.3447, 0.0972], ["F", "4e", 0, 0.2988, 0.25], ["F", "4e", 0, 0.7987, 0.25], ["F", "8f", 0.1121, 0.3602, 0.5636], ["F", "8f", 0.1487, 0.2068, 0.0701], ["F", "8f", 0.194, 0.0552, 1.0001], ["F", "8f", 0.2412, 0.4328, 0.2663]], "relaxed_in": "r²SCAN", "starting_structure": "a measured one from the Crystallography Open Database", "slab": {"atoms": 78, "thickness_A": 11.6, "surface_cell": {"a": 8.39, "b": 12.79, "gamma": 105.8}}}, "values": {"surface_energy_J_per_m2": null, "ionisation_energy_eV": null, "electron_affinity_eV": null}, "ground_state": {"method": "r²SCAN", "program": "dft", "energy_above_hull_meV_per_atom": 14, "magnetic_order": "none"}, "notes_on_the_results": {"notes": ["More than 3.5 Å below the face, neighbouring atoms move 0.5 Å against each other as the slab relaxes, so it may no longer be a piece of this crystal. So its figures are unreliable, and none is given as a value."], "on_the_method": {"known_error": "None applies, since it gives no value."}}, "run_times": {"this_property": ["The learned potential PET-OMat, first guess at the structure, which DFT may not use (26 atoms): 14 s on 4 vCPUs (AMD EPYC).", "The learned potential PET-OMat, screening and relaxations of candidate slabs, 4 runs: from 2.3 min (at most 128 atoms, 1 face) to 8.3 min (at most 128 atoms, 13 faces) on 16 vCPUs, summing to 21 min.", "r²SCAN relaxation in a fixed cell, 2 runs (78 atoms, 4 k-points, cell with vacuum, 12 steps): 66 s to 2.5 min each on 16 vCPUs.", "r²SCAN single point, 5 runs: from 15 s (26 atoms, 48 k-points) to 1.7 min (78 atoms, 6 k-points, cell with vacuum) on 4 vCPUs (Intel Xeon), summing to 4.5 min.", "r²SCAN relaxation in a fixed cell, 4 runs (cell with vacuum): from 25 s (52 atoms, 6 k-points, 7 steps) to 1.8 min (130 atoms, 4 k-points, 8 steps) on 16 vCPUs (AMD EPYC), summing to 3.4 min.", "r²SCAN single point, 5 runs (cell with vacuum): from 15 s (52 atoms, 12 k-points) to 83 s (130 atoms, 6 k-points) on 16 vCPUs (AMD EPYC), summing to 3.0 min.", "r²SCAN single point (52 atoms, 4 k-points, cell with vacuum): 26 s on 4 vCPUs (AMD EPYC).", "r²SCAN single point with band energies, 2 runs (cell with vacuum): 64 s (78 atoms, 12 k-points, bands at 20 k-points) and 2.6 min (130 atoms, 6 k-points, bands at 17 k-points) on 16 vCPUs (AMD EPYC).", "r²SCAN single point with band energies, 2 runs (26 atoms, bands at 1 k-point): 10 s (12 k-points) and 14 s (24 k-points) on 4 vCPUs (AMD EPYC).", "HSE06 single point with band energies (26 atoms, 12 k-points, bands at 2 k-points): 17 s on 16 vCPUs (AMD EPYC).", "HSE06 single point, 2 runs (cell with vacuum): 44 s (52 atoms, 4 k-points) and 76 s (78 atoms, 2 k-points) on 16 vCPUs (AMD EPYC).", "Together these used 10 vCPU-hours.", "These runs were for 4 cuts of its faces together."]}}